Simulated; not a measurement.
{"material": "amorphous Sc₀.₆Si₀.₄O₁.₇ on 4H-SiC", "family": "amorphous insulators on GaN and silicon carbide", "design": {"channel": "4H-SiC", "host": "Sc", "guest": "Si", "share": 0.4, "nitrogen": 0}, "what": "one cell of amorphous Sc₀.₆Si₀.₄O₁.₇", "formula": "Sc24O68Si16", "method": "Quenched from the melt with the learned potential PET-MAD, which also gave the vibrations, and relaxed with its cell in r²SCAN (our DFT code). The gap with vibrations is from one snapshot, so its difference from the gap at rest is noisy. A gap is at Γ. It passes over one filled level for every 20 anions, and up to as many empty ones that are spread over fewer than ten atoms. The optical permittivity is from r²SCAN in VASP.", "check_against_measurements": {"summary": "Barriers for holes were compared with 18 photoemission values from three groups, mostly of simple oxides on GaN. A change of insulator within one group's values was 0.63 eV off, against 1.03 eV for predicting no change, but among the metal oxides alone it was hardly better than predicting no change. Barriers for electrons failed the same check (1.6 eV off, no better than no change), and oxynitrides, the interface's own dipole and the other properties are unchecked.", "properties": {"barrier for holes": {"bar": "missed, with an error in a change of 0.63 eV, where 0.5 was allowed and predicting no change gives 1.03", "least_change_taken_as_resolved": "0.65 eV"}}, "failed": {"barrier for electrons": "an error in a change of 1.63 eV, against a bar of 0.50 and 1.60 for predicting no change"}}, "known_limit": "Against 12 measured cases on GaN and SiC, ten of this method's conduction edges were within about 0.8 eV, as often high as low. MgO's was about 3 eV too low, and that of an oxide of Al and Ti 1.5 eV too high. So a change in the barrier for electrons between insulators was no better than predicting none.", "caveats": ["By our own rule, a cell is partly crystallised if its cations' strongest Bragg peak is over half a perfect crystal's. Glassy ones have 0.15 to 0.4 of it, and some lie between.", "The hybrid's gaps of these glasses can miss those of real films by about 2 eV either way. Silica's is 9.9 eV against a measured 8.9 (Afanas'ev and Stesmans, 2000), and MgO's barriers on GaN are 2.3 eV for holes and 0.1 for electrons, against a measured 1.2 and 2.8 (Supardan and colleagues, 2019)."], "quench_ps": 13.8, "partly_crystallised": false, "density_g_cm3": 2.919, "optical_permittivity_zz": 3.033, "gap_ev": {"r2scan": 4.378, "hse06": 5.607, "dielectric_dependent_pbe0": 7.175, "dielectric_dependent_pbe0_with_vibrations": 7.126}, "cations": {"Sc": {"anions_around": 5.583, "median_bond_angstrom": 2.109}, "Si": {"anions_around": 4.0, "median_bond_angstrom": 1.623}}, "largest_force_left_ev_angstrom": 0.025, "structure_from_learned_potential": {"lattice_angstrom": [[11.434, 0.0, 0.0], [0.0, 11.434, 0.0], [0.0, 0.0, 11.434]], "sites_fractional": [["O", 0.401, 0.5166, 0.5917], ["O", 0.7965, 0.3573, 0.1687], ["O", 0.5917, 0.4764, 0.2234], ["O", 0.405, 0.6281, 0.9401], ["O", 0.5588, 0.2374, 0.2301], ["O", 0.4938, 0.913, 0.8748], ["Si", 0.6621, 0.1657, 0.8765], ["Si", 0.2946, 0.5521, 0.9742], ["Sc", 0.2952, 0.1745, 0.7424], ["O", 0.0228, 0.9828, 0.5253], ["Sc", 0.7571, 0.1915, 0.266], ["O", 0.1689, 0.8274, 0.1889], ["O", 0.8034, 0.7065, 0.7227], ["Si", 0.6549, 0.521, 0.8861], ["Si", 0.29, 0.3126, 0.0926], ["O", 0.7803, 0.5875, 0.1516], ["Sc", 0.7935, 0.8951, 0.7949], ["Si", 0.3152, 0.9023, 0.6123], ["O", 0.7507, 0.0551, 0.8787], ["O", 0.8246, 0.8598, 0.5515], ["Sc", 0.1075, 0.4264, 0.7797], ["Sc", 0.623, 0.9325, 0.2079], ["Sc", 0.7876, 0.7235, 0.0479], ["O", 0.7768, 0.4943, 0.5812], ["O", 0.1324, 0.6271, 0.3847], ["O", 0.3268, 0.4192, 0.0061], ["Sc", 0.8358, 0.3591, 0.6968], ["O", 0.9133, 0.6567, 0.9167], ["O", 0.5652, 0.4833, 0.7895], ["O", 0.3832, 0.2049, 0.065], ["Sc", 0.1176, 0.9183, 0.8439], ["O", 0.9255, 0.2131, 0.0343], ["O", 0.9887, 0.4501, 0.0499], ["O", 0.8986, 0.6165, 0.4262], ["Si", 0.8781, 0.6071, 0.79], ["O", 0.1568, 0.2638, 0.0845], ["Sc", 0.5141, 0.7571, 0.9743], ["O", 0.259, 0.9742, 0.5008], ["O", 0.1483, 0.79, 0.9625], ["Sc", 0.9628, 0.0408, 0.3404], ["O", 0.9318, 0.1908, 0.2659], ["O", 0.3861, 0.5574, 0.3475], ["O", 0.1829, 0.4168, 0.6244], ["Si", 0.7075, 0.4696, 0.1479], ["Sc", 0.8772, 0.4303, 0.4392], ["Sc", 0.2257, 0.4934, 0.3289], ["Sc", 0.0452, 0.608, 0.0147], ["O", 0.7498, 0.3059, 0.4074], ["O", 0.7887, 0.4962, 0.8276], ["O", 0.9683, 0.3219, 0.8287], ["Si", 0.9606, 0.8716, 0.5931], ["O", 0.5404, 0.3624, 0.4682], ["Sc", 0.7692, 0.6705, 0.549], ["Si", 0.3201, 0.3999, 0.5834], ["O", 0.4954, 0.0327, 0.1255], ["O", 0.3831, 0.792, 0.5651], ["O", 0.8293, 0.8701, 0.9597], ["O", 0.1654, 0.1532, 0.6201], ["O", 0.7408, 0.2765, 0.8424], ["O", 0.3812, 0.2957, 0.6549], ["O", 0.9778, 0.5377, 0.7231], ["O", 0.2346, 0.627, 0.0916], ["Sc", 0.8504, 0.3536, 0.9679], ["Sc", 0.0736, 0.1985, 0.9294], ["O", 0.4074, 0.9999, 0.675], ["O", 0.6049, 0.1982, 0.0035], ["O", 0.611, 0.884, 0.3698], ["O", 0.5452, 0.1239, 0.7997], ["O", 0.6052, 0.1318, 0.4813], ["Si", 0.6427, 0.2645, 0.4963], ["O", 0.6398, 0.9357, 0.6885], ["Sc", 0.4722, 0.3971, 0.3087], ["Si", 0.5268, 0.988, 0.754], ["O", 0.6021, 0.6312, 0.535], ["O", 0.6793, 0.3006, 0.6286], ["Si", 0.026, 0.8293, 0.202], ["O", 0.8031, 0.0517, 0.3872], ["O", 0.3583, 0.8367, 0.0569], ["O", 0.9627, 0.8977, 0.7325], ["O", 0.656, 0.6581, 0.9236], ["Si", 0.5187, 0.1735, 0.1131], ["O", 0.0511, 0.3937, 0.3422], ["O", 0.0177, 0.0365, 0.9215], ["Sc", 0.4387, 0.654, 0.4848], ["O", 0.968, 0.7253, 0.1284], ["Si", 0.2328, 0.774, 0.0746], ["O", 0.114, 0.1359, 0.4049], ["O", 0.2826, 0.3669, 0.4469], ["O", 0.2108, 0.8846, 0.7034], ["O", 0.6732, 0.4437, 0.0059], ["O", 0.7399, 0.0516, 0.1544], ["Sc", 0.1094, 0.3002, 0.4892], ["Sc", 0.0011, 0.3192, 0.1767], ["Si", 0.0186, 0.6955, 0.4246], ["Sc", 0.5833, 0.4665, 0.6179], ["O", 0.3115, 0.3665, 0.221], ["Sc", 0.684, 0.9751, 0.4897], ["O", 0.9739, 0.9579, 0.1756], ["O", 0.1772, 0.547, 0.8935], ["O", 0.2552, 0.0487, 0.8851], ["O", 0.1984, 0.2802, 0.8337], ["O", 0.9986, 0.8145, 0.3422], ["Si", 0.1475, 0.0573, 0.5178], ["Sc", 0.8709, 0.0306, 0.0297], ["O", 0.0281, 0.7528, 0.5557], ["Sc", 0.3789, 0.0004, 0.9894], ["O", 0.6277, 0.798, 0.1005], ["O", 0.9514, 0.3316, 0.5598]]}, "structure_after_r2scan": {"lattice_angstrom": [[11.213, -0.059, -0.005], [-0.059, 11.454, 0.043], [-0.005, 0.043, 11.59]], "sites_fractional": [["O", 0.4005, 0.5193, 0.5881], ["O", 0.7935, 0.3533, 0.1669], ["O", 0.5889, 0.4727, 0.2224], ["O", 0.4068, 0.6285, 0.9349], ["O", 0.5574, 0.2334, 0.2323], ["O", 0.4967, 0.9104, 0.8707], ["Si", 0.6586, 0.1655, 0.8803], ["Si", 0.2954, 0.5529, 0.9738], ["Sc", 0.3015, 0.1772, 0.7418], ["O", 0.022, 0.9841, 0.5241], ["Sc", 0.7532, 0.1872, 0.2696], ["O", 0.1736, 0.8277, 0.1862], ["O", 0.8038, 0.7072, 0.7243], ["Si", 0.653, 0.5212, 0.8866], ["Si", 0.2888, 0.3151, 0.0947], ["O", 0.7808, 0.5837, 0.1474], ["Sc", 0.7929, 0.8953, 0.7984], ["Si", 0.3149, 0.9014, 0.6119], ["O", 0.7457, 0.054, 0.8832], ["O", 0.8229, 0.857, 0.5468], ["Sc", 0.1102, 0.4272, 0.7777], ["Sc", 0.6165, 0.929, 0.209], ["Sc", 0.7885, 0.7229, 0.0485], ["O", 0.777, 0.4944, 0.5843], ["O", 0.1373, 0.6302, 0.3884], ["O", 0.3285, 0.4217, 0.0096], ["Sc", 0.8366, 0.3605, 0.6996], ["O", 0.9173, 0.6591, 0.9155], ["O", 0.5643, 0.485, 0.7879], ["O", 0.3811, 0.2078, 0.0683], ["Sc", 0.117, 0.9213, 0.8422], ["O", 0.9232, 0.2123, 0.0335], ["O", 0.9864, 0.4493, 0.0514], ["O", 0.8996, 0.6174, 0.4273], ["Si", 0.8796, 0.6085, 0.7918], ["O", 0.1537, 0.2659, 0.083], ["Sc", 0.5164, 0.7577, 0.9718], ["O", 0.2609, 0.9717, 0.4991], ["O", 0.1496, 0.7946, 0.9614], ["Sc", 0.9647, 0.0385, 0.3387], ["O", 0.9313, 0.1862, 0.2625], ["O", 0.3873, 0.556, 0.3489], ["O", 0.1828, 0.4139, 0.622], ["Si", 0.7051, 0.4661, 0.1456], ["Sc", 0.878, 0.4316, 0.4437], ["Sc", 0.2238, 0.4939, 0.3303], ["Sc", 0.0448, 0.6058, 0.0171], ["O", 0.7531, 0.3038, 0.4092], ["O", 0.7896, 0.4967, 0.831], ["O", 0.9692, 0.3243, 0.8313], ["Si", 0.9598, 0.8725, 0.5918], ["O", 0.5421, 0.3626, 0.4687], ["Sc", 0.7716, 0.6704, 0.5517], ["Si", 0.3217, 0.4002, 0.5807], ["O", 0.4911, 0.0319, 0.1249], ["O", 0.3858, 0.7914, 0.5699], ["O", 0.8305, 0.8699, 0.9598], ["O", 0.1707, 0.1517, 0.6181], ["O", 0.7377, 0.2762, 0.8426], ["O", 0.3876, 0.3, 0.6534], ["O", 0.9787, 0.5391, 0.7235], ["O", 0.2361, 0.6291, 0.0883], ["Sc", 0.8476, 0.3528, 0.9683], ["Sc", 0.0735, 0.2002, 0.9283], ["O", 0.408, 0.0004, 0.6731], ["O", 0.6039, 0.1975, 0.0064], ["O", 0.6034, 0.8837, 0.3702], ["O", 0.5377, 0.1234, 0.8054], ["O", 0.6047, 0.1314, 0.4827], ["Si", 0.6437, 0.2638, 0.4982], ["O", 0.6434, 0.9422, 0.6884], ["Sc", 0.4695, 0.3944, 0.3124], ["Si", 0.5272, 0.9889, 0.7534], ["O", 0.6027, 0.6315, 0.5344], ["O", 0.6797, 0.2989, 0.6289], ["Si", 0.0283, 0.8292, 0.2016], ["O", 0.8019, 0.0485, 0.3859], ["O", 0.3636, 0.8375, 0.0534], ["O", 0.9604, 0.9008, 0.7289], ["O", 0.6584, 0.6579, 0.9241], ["Si", 0.5166, 0.1727, 0.1155], ["O", 0.0474, 0.3938, 0.3455], ["O", 0.0152, 0.0385, 0.9186], ["Sc", 0.4391, 0.6572, 0.4822], ["O", 0.9695, 0.7249, 0.1295], ["Si", 0.2348, 0.7759, 0.0714], ["O", 0.1167, 0.1363, 0.4052], ["O", 0.2846, 0.3658, 0.4464], ["O", 0.2081, 0.8853, 0.7014], ["O", 0.6679, 0.4425, 0.0053], ["O", 0.7366, 0.0488, 0.157], ["Sc", 0.1092, 0.2982, 0.4897], ["Sc", 0.997, 0.3188, 0.177], ["Si", 0.0212, 0.6981, 0.4256], ["Sc", 0.5819, 0.4661, 0.6182], ["O", 0.3069, 0.3684, 0.2219], ["Sc", 0.6805, 0.973, 0.4887], ["O", 0.975, 0.9569, 0.1749], ["O", 0.1758, 0.5458, 0.8949], ["O", 0.2571, 0.049, 0.8818], ["O", 0.2018, 0.2806, 0.831], ["O", 0.002, 0.8147, 0.3406], ["Si", 0.1504, 0.0574, 0.5168], ["Sc", 0.8686, 0.0307, 0.0315], ["O", 0.0294, 0.7551, 0.5549], ["Sc", 0.3834, 0.0006, 0.9835], ["O", 0.6283, 0.7979, 0.1001], ["O", 0.9518, 0.3321, 0.5637]]}, "run_times": ["r²SCAN and HSE06 on the channel's crystal in our DFT code (8 atoms): 8 s on 16 vCPUs (Intel Xeon).", "melt, quench and vibrations of the glass with PET-MAD, 6 runs (108 atoms): 976 to 2,361 s each on 4 vCPUs (AMD EPYC, Intel Xeon).", "r²SCAN relaxation of the glass in our DFT code, 6 runs (108 atoms): 105 to 557 s each on 16 vCPUs (AMD EPYC, Intel Xeon).", "levels of the glass in our DFT code, once with HSE06 and twice with dielectric-dependent PBE0, 6 runs (108 atoms): 223 to 431 s each on 16 vCPUs (AMD EPYC).", "melt and quench of the insulator on the channel with PET-MAD, 10 runs (288 atoms): 1,111 to 1,510 s each on 16 vCPUs (AMD EPYC).", "r²SCAN relaxation of the stack in our DFT code, 10 runs (384 atoms): 168 to 946 s each on 16 vCPUs (AMD EPYC, Intel Xeon)."]}